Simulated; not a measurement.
{"formula": "Nb12Sn3Sb", "space_group": "Pmmm", "property": "Bader charges", "method": {"name": "r²SCAN, with Bader's analysis of the density", "program": "our DFT code", "known_error": "In our tests on over 100 crystals, our DFT code's and VASP's mean charges of an element differed by 0.01 e in the median, and by about 0.3 e at most, in perchlorates, where our DFT code's match a calculation with all the electrons."}, "notes": ["A Bader charge is not an oxidation state: in a salt it's usually smaller, and in an alloy it also counts how the atoms share the space.", "Our own script averages the atoms' charges, and gives any maximum of the density on a bond between two like atoms of a non-metal or metalloid to those atoms.", "Electrons between the atoms, as in an electride, count as an atom's unless the density has a maximum there.", "The values leave out spin–orbit coupling."], "values": {"mean_charges_e": {"Nb": 0.34, "Sn": -0.98, "Sb": -1.15}, "mean_basin_volumes_Å3": {"Nb": 17.3, "Sn": 22.3, "Sb": 23.3}}, "structure": {"cell": {"a": 5.296, "b": 5.288, "c": 10.623}, "sites": [["Nb", "2m", 0, 0.2502, 0], ["Nb", "2n", 0, 0.2516, 0.5], ["Nb", "2s", 0.5, 0, 0.1244], ["Nb", "2s", 0.5, 0, 0.3759], ["Nb", "4x", 0.2538, 0.5, 0.251], ["Sn", "1f", 0.5, 0.5, 0], ["Sn", "2q", 0, 0, 0.25], ["Sb", "1h", 0.5, 0.5, 0.5]], "relaxed_in": "r²SCAN", "starting_structure": "a calculated one from the Materials Project"}, "ground_state": {"method": "r²SCAN", "program": "our DFT code", "energy_above_hull_meV_per_atom": 1, "magnetic_order": "none"}, "run_times": {"this_property": ["Our DFT code, r²SCAN single point with Bader charges (16 atoms, 294 k-points): 18 s on 16 vCPUs (AMD EPYC)."]}}